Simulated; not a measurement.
{"formula": "Y6PtAs2Se3", "space_group": "C2/m", "property": "orbital make-up of the electronic states", "method": {"name": "r²SCAN, with Löwdin's projections of the states", "program": "our DFT code", "known_error": "In our tests on 61 crystals, our DFT code and VASP agreed within 0.05 eV on a centre and 1 point on a share nine times in ten, but another choice of orbitals often changes a share by 10 to 60% of itself, and typically moves a centre by 0.1 eV, or by 0.3 for an early metal's d and 0.7 for a metal's p."}, "notes": ["Our DFT code projects the states on free atoms' orbitals, made orthogonal by Löwdin's method, and our own script averages over energy, so counts and shares are approximate.", "A shell's centre is the mean energy of the middle 80% of its filled states, over all its element's atoms, and its marks are the means around their 10% and 90% points. Its count includes its share of the bonds, so a formally empty shell has one too.", "Energies are from the Fermi level, and states are counted down to −12 eV, or −17 for Y 4d, As 4s, As 4p and Se 4p. A shell may have gaps between its marks, so its centre is a mean and needn't be a level. Weight in a distant band can pull a mark far out, and the centre too.", "Densities of states are of both spins, and are converged to about 5%, except beside narrow peaks and in dips. Those at the Fermi level are averaged over about 0.1 eV, so beside a steep edge they take in its tail.", "The rest of the states lies in shells that aren't named, such as most elements' outer s, or in no orbital, as between the atoms. Most metals' empty p shells aren't projected on, so their neighbours' counts and shares take in part of that weight.", "The d shell of Y is wide enough to take in part of the neighbours' states, so its weight in the filled states and at the Fermi level can be too high.", "These states are calculated without spin–orbit coupling, which would split Pt 5d and Se 4p."], "structure": {"cell": {"a": 18.011, "b": 4.067, "c": 8.256, "beta": 103.71}, "sites": [["Y", "4i", 0.1634, 0, 0.0878], ["Y", "4i", 0.1695, 0, 0.5755], ["Y", "4i", 0.4984, 0, 0.7646], ["Pt", "2a", 0, 0, 0], ["As", "4i", 0.3329, 0, 0.6658], ["Se", "2c", 0, 0, 0.5], ["Se", "4i", 0.3303, 0, 0.1687]], "relaxed_in": "r²SCAN", "starting_structure": "a calculated one from the Alexandria database"}, "values": {"filled_shells": {"Y 4d": {"electrons_per_atom": 2.0, "centre_eV": null, "lower_mark_eV": null, "upper_mark_eV": -0.3}, "Pt 5d": {"electrons_per_atom": 9.0, "centre_eV": -3.68, "lower_mark_eV": -4.3, "upper_mark_eV": -3.0}, "As 4s": {"electrons_per_atom": 1.5, "centre_eV": -11.27, "lower_mark_eV": -11.5, "upper_mark_eV": -10.8}, "As 4p": {"electrons_per_atom": 4.0, "centre_eV": -3.1, "lower_mark_eV": -4.5, "upper_mark_eV": -2.3}, "Se 4p": {"electrons_per_atom": 4.7, "centre_eV": -4.59, "lower_mark_eV": -5.6, "upper_mark_eV": -3.2}}, "states_at_the_fermi_level_per_eV_per_atom": 0.48, "mean_states_per_eV_per_atom_in_ranges_from_the_fermi_level": {"−1.5 to 0 eV": 0.22, "−0.3 to 0 eV": 0.46, "0 to 0.3 eV": 0.46, "0 to 1.5 eV": 0.45}, "shares_at_the_fermi_level_percent": {"Y 4d": 76, "Se 4p": 4, "As 4p": 3, "Pt 5d": 2, "the rest": 15}, "states_at_the_fermi_level_per_eV_per_atom_of_its_element": {"Y 4d": 0.73, "Pt 5d": 0.1, "As 4s": 0.003, "As 4p": 0.074, "Se 4p": 0.077}}, "ground_state": {"method": "r²SCAN", "program": "our DFT code", "energy_above_hull_meV_per_atom": 30, "magnetic_order": "none"}, "notes_on_the_results": {"notes": ["Part of Y 4d lies far down, among the s bands, which pull its lower mark down to −8.7 eV, and can pull its centre too, which comes out at −3.25 eV, so neither is given as a value.", "Within 1.5 eV of the Fermi level the density of states, per eV and atom and averaged over about 0.1 eV, is highest (0.59) at the upper end of that range. Unaveraged, it is under 0.002, as in a gap or a very light band, from about −1.78 to −0.93 eV."]}, "run_times": {"this_property": ["Our DFT code, r²SCAN single point with density of states (12 atoms, 405 k-points, 2,312-point k-mesh for the density of states): 93 s on 16 vCPUs (AMD EPYC)."]}}